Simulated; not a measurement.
{"subject": "Diffusion of one Cr adatom on Rh(111)", "series": ["Adatoms on Rh(111), in which the adatom changes", "Cr adatoms on metals' close-packed faces, in which the substrate's metal changes"], "substrate": "The cell has Rh₆₄ and one adatom, in 10.69 × 10.69 Å at 60°, and is 22.1 Å high. It was cut from the fcc crystal (a = 3.780 Å in PBEsol), with close-packed rows along x, and its lowest 32 atoms are held. The clean slab was relaxed in each semilocal method, also from one random shake, which found nothing lower by over 0.02 eV. No other reconstruction was tried, whatever the real face does.", "method": {"PBEsol": "Plane-wave PAW in the DFT code, with a cutoff of 420 eV (the middle of a smooth one), 3 × 3 k-points centred on Γ, Gaussian smearing of 0.15 eV extrapolated to zero, and a dipole correction. Spin is collinear, with a free moment. Each site and saddle is converged to 0.03 eV/Å on DFT's own forces, and each saddle's DFT curvature along its path is negative or nearly zero, unless a doubt says otherwise. Forces had an SCF tolerance of 1e-6 eV an atom, which is looser than the default. Each energy had the default, and the program's search for lower electronic states. In a magnetic slab that search keeps the order of the slab's moments.", "r²SCAN+rVV10": "Converged in the same way at its own lattice constant (+0.2%), with a cutoff of 510 eV. Its points began at PBEsol's, and it had no search of its own for other sites or paths.", "RPBE": "Converged in the same way at its own lattice constant (+1.9%), with a cutoff of 420 eV. Its points began at PBEsol's, and it had no search of its own for other sites or paths.", "search": "The learned potential PET-OMat-S v1.0.0, corrected to this case's 12 PBEsol points, proposed the structures. From 6 unlike places it found 2 sites and traced 2 paths between sites, and 4 exchanges with one surface atom, of which DFT followed the lowest if it came within about 0.6 eV of the hops. Every energy here is DFT's, but which sites a saddle joins, and the stability of each point in other directions, rest on that corrected potential. An exchange that DFT didn't follow can still end far below the adatom's lowest site.", "left_out": "The energies have no zero-point or thermal part, and no spin–orbit coupling. The cell is neutral, and the surface has no defects but those named."}, "known_errors": ["Against 87 measured barriers on flat faces, mostly of metals, r²SCAN+rVV10's median error is 26% (0.08 eV), more often too high than too low, which misses our mark of 20%. Between cases that share an adatom or a substrate and differ by over 0.1 eV, it has the right order in 169 of 186 pairs, with a mean error of 47% of the mean difference. The measurements have errors too, and those of different laboratories sometimes differ severalfold. On the 67 that all three have, the median errors are 25% in r²SCAN+rVV10, 26% in PBEsol and 19% in RPBE.", "Against 26 measured adsorption energies of metal atoms, nearly all on metals, r²SCAN+rVV10's median error is 26% (0.53 eV; always guessing the measured median gives 15%), and it binds too strongly in 21. That misses our mark of 10%.", "A harder search from other starts, begun on another potential, was made for 24 random cases of this sort. It changed none of 31 barriers by over 0.03 eV, and 2 more had a value in only one of the searches. Rearranged structures are only met by chance, and it met one over 0.1 eV below the usual search's lowest in 1 of those cases. In one its lowest site was 1.6 eV (20%) higher.", "In 15 random cases on flat metals, two more layers with a finer k-mesh and more vacuum changed barriers by a mean of 0.01 eV (2% of their mean size) and at most 0.03 eV, and adsorption energies by a mean of 0.04 eV (1% or less of their mean size) and at most 0.14 eV. In 1 case the larger cell gave no barrier. In one more the two cells' lowest sites were unlike structures, 2.8 eV apart.", "In 11 random cases on flat metals, a wider cell changed barriers by a mean of 0.01 eV (3% of their mean size) and at most 0.07 eV, and adsorption energies by a mean of 0.04 eV (1% of their mean size) and at most 0.11 eV. In one more the two cells' lowest sites were unlike structures, 1.1 eV apart."], "meanings": "An adsorption energy is from the clean slab and the free atom, and is negative where the atom binds. A barrier for hopping is the highest saddle on the lowest route that was found from the adatom's lowest site to a copy of it, less that site's energy. A structure counts as rearranged, and not as a site, if an atom of the slab has left its place, or if the adatom lies over 2 Å below where it would touch the slab from above (by covalent radii).", "doubts": ["Some of these results are doubtful; see the notes after them."], "energies_eV": {"barrier for hopping, in the easiest direction": {"PBEsol": 0.178, "r²SCAN+rVV10": 0.105, "RPBE": 0.115}, "adsorption energy": {"PBEsol": -3.593, "r²SCAN+rVV10": -3.236, "RPBE": -2.73}}, "agreement_between_methods": ["The barrier for hopping spans 0.073 eV among these 3 methods, or 55% of their mean size.", "The adsorption energy spans 0.863 eV among these 3 methods, or 27% of their mean size.", "They agree on the sign of each energy that more than one of them gives."], "rates_per_second": {"about": "At 25, 100, 250 and 400 °C, for crossing one copy of that saddle from the site that its barrier counts from, by transition-state theory with no tunnelling or recrossing. Every method takes PBEsol's prefactors, which treat the adatom alone, on a held slab, as a quantum harmonic oscillator. The prefactors haven't been checked against measurements, and an error of 0.1 eV in a barrier changes a rate 49-fold at 25 °C and 5.6-fold at 400 °C.", "hopping, in the easiest direction": {"prefactor": "2.8e12, 2.8e12, 2.8e12, 2.8e12 (from vibrations of 3.5, 3.5 and 4.4 THz at the site, and 3.7 and 5.3 THz across the saddle)", "note": "The barrier is under 3 kT from 250 °C in r²SCAN+rVV10 and RPBE. The motion is then no longer by separate hops, and the rate is only a scale.", "PBEsol": "2.7e9, 1.1e10, 5.3e10, 1.3e11", "r²SCAN+rVV10": "4.7e10, 1.1e11, 2.7e11, 4.5e11", "RPBE": "3.2e10, 7.7e10, 2.2e11, 3.8e11", "fastest_over_slowest": "17, 9.7, 5, 3.5"}}, "routes_in_PBEsol": {"barrier for hopping, in the easiest direction": "Routes of this height span the whole plane. On the corrected potential one of them has 2 moves, of 1.6 and 1.5 Å, and advances by (-1.3, -2.3) Å."}, "sites_and_saddles_in_PBEsol": {"lowest site": {"place": "an hcp hollow (above an atom of the second layer)", "nearest_neighbours_A": "3 Rh at 2.33", "height_over_the_clean_slab's_outermost_atom_A": 1.71, "most_displaced_atom_of_the_slab": "Rh, by 0.10 Å", "adatom's_Bader_charge_e": 0.72, "adatom's_Hirshfeld_moment_muB": 2.87, "cell's_moment_muB": 2.21, "change_in_the_work_function_eV": -0.65, "atoms_around_the_adatom_A": "Cr 0.00 0.00 0.00; Rh -1.41 0.82 -1.66; Rh 0.00 -1.63 -1.66; Rh 1.41 0.82 -1.66; Rh -2.68 -1.55 -1.69; Rh 2.68 -1.55 -1.69; Rh 0.00 3.10 -1.69; Rh 0.00 0.00 -3.84"}, "saddle of the hop": {"energy_over_the_lowest_site_eV": 0.178, "place": "a bridge", "nearest_neighbours_A": "2 Rh at 2.33", "height_over_the_clean_slab's_outermost_atom_A": 1.88, "most_displaced_atom_of_the_slab": "Rh, by 0.08 Å", "adatom's_Bader_charge_e": 0.7, "adatom's_Hirshfeld_moment_muB": 3.52, "cell's_moment_muB": 2.99, "change_in_the_work_function_eV": -0.75, "adatom's_rough_share_of_the_motion_along_the_path": 0.96, "atoms_around_the_adatom_A": "Cr 0.00 0.00 0.00; Rh 0.61 1.28 -1.85; Rh -0.80 -1.16 -1.85; Rh 1.88 -1.09 -1.82; Rh -2.11 1.22 -1.83; Rh 3.25 1.22 -1.87; Rh 0.56 -3.43 -1.87; Rh -0.78 3.55 -1.87; Rh -3.46 -1.10 -1.87; Rh -0.78 0.45 -4.03"}, "other site 1": {"energy_over_the_lowest_site_eV": 0.11, "place": "an fcc hollow (above no atom of the second layer)", "nearest_neighbours_A": "3 Rh at 2.42", "height_over_the_clean_slab's_outermost_atom_A": 1.89, "most_displaced_atom_of_the_slab": "Rh, by 0.06 Å", "adatom's_Bader_charge_e": 0.71, "adatom's_Hirshfeld_moment_muB": 3.48, "cell's_moment_muB": 2.84, "change_in_the_work_function_eV": -0.76, "atoms_around_the_adatom_A": "Cr 0.00 0.00 0.00; Rh 0.00 1.57 -1.84; Rh -1.36 -0.79 -1.84; Rh 1.37 -0.79 -1.84; Rh -2.68 1.55 -1.87; Rh 2.68 1.55 -1.87; Rh 0.00 -3.10 -1.87"}}, "clean_surface": {"work_function_eV": {"PBEsol": 5.29, "r²SCAN+rVV10": 5.21, "RPBE": 4.95}, "top_layer's_d_band_centre_from_the_Fermi_level_eV": {"PBEsol": {"Rh": -1.87}}, "largest_Hirshfeld_moment_of_an_atom_muB": {"PBEsol": 0.0, "r²SCAN+rVV10": 0.5, "RPBE": 0.0}}, "free_atom": {"moment_muB": {"PBEsol": 6.0, "r²SCAN+rVV10": 6.0, "RPBE": 6.0}}, "notes_on_the_results": {"doubts": ["The methods give the adatom unlike spins at its lowest site, with 2.9 μB in PBEsol, 4.0 μB in r²SCAN+rVV10 and 3.6 μB in RPBE.", "The clean slab is magnetic in r²SCAN+rVV10 (up to 0.50 μB on an atom), but not in PBEsol and RPBE. That magnetism may be an error of the functional, which its values then carry."]}, "run_times": ["r²SCAN+rVV10 relaxation of a bulk metal in the DFT code (1 atoms): 9 s on 8 vCPUs (AMD EPYC).", "r²SCAN+rVV10 relaxation of a clean slab (64 atoms): 1,197 s on 16 vCPUs (AMD EPYC).", "PBEsol relaxation of a bulk metal in the DFT code (1 atoms): 8 s on 8 vCPUs (AMD EPYC).", "PBEsol relaxation of a clean slab, 2 runs (64 atoms): 31 to 162 s each on 16 vCPUs (AMD EPYC).", "search for sites and paths on the learned potential PET-OMat-S v1.0.0 (65 atoms): 148 s on 8 vCPUs (AMD EPYC).", "PBEsol single points that steer the search in the DFT code, 2 runs (65 atoms): 14 to 21 s each on one H100.", "search for sites and paths on the learned potential PET-OMat-S v1.0.0, corrected to the DFT points so far, 3 runs (65 atoms): 80 to 142 s each on 8 vCPUs (AMD EPYC, Intel Xeon).", "PBEsol points that settle a minimum, and its search for lower states, in the DFT code, 2 runs (65 atoms): 28 to 32 s each on one H100.", "PBEsol points that settle a saddle, and its search for lower states, in the DFT code (65 atoms): 44 s on one H100.", "PBEsol single point of a clean slab, with the search for lower states, in the DFT code (64 atoms): 168 s on 16 vCPUs (AMD EPYC).", "PBEsol states of a free atom in the DFT code (1 atoms): 10 s on 8 vCPUs (AMD EPYC).", "PBEsol single points for the adatom's vibrations in the DFT code, 2 runs (65 atoms): 26 to 33 s each on one H100.", "r²SCAN+rVV10 single point of a clean slab, with the search for lower states, in the DFT code (64 atoms): 335 s on 16 vCPUs (AMD EPYC).", "r²SCAN+rVV10 states of a free atom in the DFT code (1 atoms): 31 s on 8 vCPUs (AMD EPYC).", "r²SCAN+rVV10 points that settle a minimum, and its search for lower states, in the DFT code, 2 runs (65 atoms): 39 to 48 s each on one H100.", "r²SCAN+rVV10 points that settle a saddle, and its search for lower states, in the DFT code (65 atoms): 54 s on one H100.", "RPBE relaxation of a bulk metal in the DFT code (1 atoms): 8 s on 8 vCPUs (AMD EPYC).", "RPBE relaxation of a clean slab, 2 runs (64 atoms): 42 to 255 s each on 16 vCPUs (AMD EPYC).", "RPBE single point of a clean slab, with the search for lower states, in the DFT code (64 atoms): 211 s on 16 vCPUs (AMD EPYC).", "RPBE states of a free atom in the DFT code (1 atoms): 10 s on 8 vCPUs (AMD EPYC).", "RPBE points that settle a minimum, and its search for lower states, in the DFT code, 2 runs (65 atoms): 32 to 39 s each on one H100.", "RPBE points that settle a saddle, and its search for lower states, in the DFT code (65 atoms): 34 s on one H100."]}